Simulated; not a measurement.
{"formula": "Tl5GaCl8", "space_group": "F-43m", "property": "orbital make-up of the electronic states", "method": {"name": "r²SCAN+rVV10, with Löwdin's projections of the states", "program": "our DFT code", "known_error": "In our tests on 61 crystals, our DFT code and VASP agreed within 0.05 eV on a centre and 1 point on a share nine times in ten, but another choice of orbitals often changes a share by 10 to 60% of itself, and typically moves a centre by 0.1 eV, or by 0.3 for an early metal's d and 0.7 for a metal's p."}, "notes": ["Our DFT code projects the states on free atoms' orbitals, made orthogonal by Löwdin's method, and our own script averages over energy, so counts and shares are approximate.", "A shell's centre is the mean energy of the middle 80% of its filled states, over all its element's atoms, and its marks are the means around their 10% and 90% points. Its count includes its share of the bonds, so a formally empty shell has one too.", "Energies are from the valence-band top, and states are counted down to −17 eV. A shell may have gaps between its marks, so its centre is a mean and needn't be a level. Weight in a distant band can pull a mark far out, and the centre too.", "The shares of the highest filled and the lowest empty state are means over any states that are degenerate with them. Those within 0.3 eV can differ, since a flatter band nearby can outweigh that state.", "The rest of the states lies in shells that aren't named, such as most elements' outer s, or in no orbital, as between the atoms.", "These states are calculated without spin–orbit coupling, which would split Tl 6p.", "The remaining notes are on the crystal's structure and ground state.", "Without spin–orbit coupling, the gap in r²SCAN+rVV10 of a halide of Tl or Pb is typically about 10% too narrow.", "With spin–orbit coupling a gap in r²SCAN+rVV10 is usually too narrow, so it needn't be nearer the real one than the gap without."], "values": {"filled_shells": {"Tl 6s": {"electrons_per_atom": 1.9, "centre_eV": -3.06, "lower_mark_eV": -4.6, "upper_mark_eV": -0.3}, "Tl 6p": {"electrons_per_atom": 0.8, "centre_eV": null, "lower_mark_eV": null, "upper_mark_eV": -0.7}, "Ga 4s": {"electrons_per_atom": 0.8, "centre_eV": -8.89, "lower_mark_eV": -15.6, "upper_mark_eV": -6.0}, "Ga 4p": {"electrons_per_atom": 1.5, "centre_eV": null, "lower_mark_eV": null, "upper_mark_eV": -3.2}, "Cl 3p": {"electrons_per_atom": 5.4, "centre_eV": -2.12, "lower_mark_eV": -4.2, "upper_mark_eV": -0.8}}, "shares_within_0.3_eV_of_the_valence_band_top_percent": {"Cl 3p": 62, "Tl 6s": 33, "Tl 6p": 4, "the rest": 1}, "shares_within_0.3_eV_of_the_conduction_band_bottom_percent": {"Tl 6p": 43, "Ga 4s": 23, "Cl 3p": 17, "Tl 6s": 4, "the rest": 12}, "shares_of_the_highest_filled_state_percent": {"Cl 3p": 64, "Tl 6s": 32, "Tl 6p": 3, "the rest": 1}, "shares_of_the_lowest_empty_state_percent": {"Tl 6p": 52, "Ga 4s": 20, "Cl 3p": 11, "Tl 6s": 6, "the rest": 11}}, "structure": {"cell": {"a": 12.463}, "sites": [["Tl", "4a", 0, 0, 0], ["Tl", "16e", 0.6226, 0.6226, 0.6226], ["Ga", "4c", 0.25, 0.25, 0.25], ["Cl", "16e", 0.3511, 0.3511, 0.3511], ["Cl", "16e", 0.8593, 0.8593, 0.8593]], "relaxed_in": "r²SCAN+rVV10", "starting_structure": "a calculated one from the Alexandria database"}, "ground_state": {"method": "r²SCAN+rVV10", "program": "our DFT code", "energy_above_hull_meV_per_atom": 70, "magnetic_order": "none"}, "notes_on_the_results": {"notes": ["Part of Tl 6p lies far down, among the s bands, which pull its lower mark down to −14.1 eV, and can pull its centre too, which comes out at −3.98 eV, so neither is given as a value.", "Part of Ga 4p lies far down, among the s bands, which pull its lower mark down to −15.7 eV, and can pull its centre too, which comes out at −7.70 eV, so neither is given as a value."]}, "run_times": {"this_property": ["Our DFT code, r²SCAN+rVV10 single point with density of states (14 atoms, 4×4×4 k-mesh, 8×8×8 k-mesh for the density of states): 46 s on 16 vCPUs (Intel Xeon)."]}}